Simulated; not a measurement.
{"material": "Ta₂AlC on O-terminated diamond(001)", "family": "contacts to diamond", "design": {"semiconductor": "diamond", "face": "(001)", "contact": "Ta2AlC", "termination": "O"}, "name": "Ta₂AlC on O-terminated diamond(001)", "semiconductor": "diamond", "semiconductor_face": "(001)", "contact": "Ta2AlC", "contact_structure": "MAX phase", "contact_space_group": "P6_3/mmc", "spin": "none, so any magnetic order is left out", "terminating_element": "O", "segregated_element": null, "method": "Periodic cells of alternating semiconductor and contact, each with two interfaces and its own orientation of the contact, which takes the strain. The learned potential PET-MAD chose each cell's endings and arrangement. Our DFT code then relaxed all but the semiconductor's middle in r²SCAN (PAW, 480 eV). A barrier joins r²SCAN's Fermi level to the bulk's HSE06 band edges through the electrostatic potential in that middle, with spin–orbit coupling in the valence edge. It and the interface energy are means of the cell's two interfaces. The interface energy is against the bulk semiconductor and the strained contact, whose strain energy is the learned potential's, at the chemical potentials given, which are in the middle of any range that is left free, and against the pure element for any added atoms. That with no reservoir has each cell at the potentials that favour it least, of those that the two crystals allow. A relaxation has settled once its forces are under 0.12 eV/Å and the next step promises under 0.03 eV, or once they are under 0.35 eV/Å and two steps have gained under 0.03 eV.", "check_against_measurements": {"summary": "This method failed its comparison with measurements on such contacts. Against published hole barriers of 38 contacts on bare or terminated diamond, it was 0.62 eV off (root mean square), and 0.31 eV too high on average. The difference between two contacts or terminations was 0.66 eV off, which ties with the 0.67 eV of predicting none. Compounds and interface energies are unchecked. That comparison came before terminated faces were made to keep their order, and a rerun of most of those cases was no better. The calculated gap is 5.30 eV, against a measured 5.47 (as quoted by Baumann and Nemanich, Journal of Applied Physics 83, 2072, 1998). So these values are this method's, and aren't known to be a real contact's.", "properties": {}}, "notes": ["the interface energy includes the added atoms' binding, against their own gas or crystal, so it can be negative", "every interface is clean and at 0 K; the search lets the outer 3 to 4 Å of each crystal mix, which for a reactive metal can take up most or all of the contact, as that may be only 11 Å thick", "the search is short and can miss the lowest arrangement, and the barriers have no image lowering or band bending", "the k-mesh is shifted to leave out the zone's centre, so states at a band's very edge aren't sampled; a negative barrier means that the Fermi level lies in the band, and its size is rough", "VASP supplied the band edges' small steps from the k-mesh to the true extrema, and the spin–orbit shift", "each face has one terminating atom for each of its outer atoms, and the search favoured arrangements that keep that layer on it under the contact"], "electron_barrier_eV": 2.86, "hole_barrier_eV": 2.44, "hse06_band_gap_eV": 5.3, "interface_energy_J_per_m2": -3.3, "interface_energy_with_no_reservoir_J_per_m2": -2.02, "values_are": "means over the cells", "cells_without_a_result": 0, "barrier_standard_error_eV": 0.37, "barrier_standard_error_is": "from the 0.52 eV by which such a contact's cells usually scatter", "chemical_potentials_against_the_elements_eV": {"C": 0.0, "Ta": -0.62, "Al": -1.24}, "cells": [{"contact_face": "(0001)", "contact_strains_percent": [-5.5, -6.5], "area_angstrom2": 50.7, "formula": "C165Al14O16Ta42", "electron_barrier_eV": 2.8, "hole_barrier_eV": 2.5, "interface_energy_J_per_m2": -3.97, "k_mesh": [6, 4, 1], "largest_force_eV_per_angstrom": 0.206, "relaxation_settled": true, "thickest_mixed_layer_angstrom": 0.0, "contact_atoms": 77, "contact_atoms_over_3.6_angstrom_from_the_semiconductors": 63, "structure_from_the_learned_potential": {"lattice_angstrom": [[-5.035, 0.0, 0.0], [-2.518, -10.071, 0.0], [-0.639, 4.121, 37.892]], "species": ["Ta", "Ta", "Ta", "Ta", "Ta", "Ta", "Ta", "C", "C", "C", "C", "C", "C", "C", "Ta", "Ta", "Ta", "Ta", "Ta", "Ta", "Ta", "O", "O", "O", "O", "O", "O", "O", "O", "C", "C", "C", "C", "C", "C", "C", "C", "C", "C", "C", "C", "C", "C", "C", "C", "C", "C", "C", "C", "C", "C", "C", "C", "C", "C", "C", "C", "C", "C", "C", "C", "C", "C", "C", "C", "C", "C", "C", "C", "C", "C", "C", "C", "C", "C", "C", "C", "C", "C", "C", "C", "C", "C", "C", "C", "C", "C", "C", "C", "C", "C", "C", "C", "C", "C", "C", "C", "C", "C", "C", "C", "C", "C", "C", "C", "C", "C", "C", "C", "C", "C", "C", "C", "C", "C", "C", "C", "C", "C", "C", "C", "C", "C", "C", "C", "C", "C", "C", "C", "C", "C", "C", "C", "C", "C", "C", "C", "C", "C", "C", "C", "C", "C", "C", "C", "C", "C", "C", "C", "C", "C", "C", "C", "C", "C", "C", "C", "C", "C", "C", "C", "C", "C", "C", "C", "C", "C", "C", "C", "C", "C", "C", "C", "O", "O", "O", "O", "O", "O", "O", "O", "Ta", "Ta", "Ta", "Ta", "Ta", "Ta", "Ta", "C", "C", "C", "C", "C", "C", "C", "Ta", "Ta", "Ta", "Ta", "Ta", "Ta", "Ta", "Al", "Al", "Al", "Al", "Al", "Al", "Al", "Ta", "Ta", "Ta", "Ta", "Ta", "Ta", "Ta", "C", "C", "C", "C", "C", "C", "C", "Ta", "Ta", "Ta", "Ta", "Ta", "Ta", "Ta", "Al", "Al", "Al", "Al", "Al", "Al", "Al"], "cartesian_positions_angstrom": [[-5.545, -4.954, -12.63], [-3.019, -6.397, -12.609], [-5.555, -7.844, -12.609], [-3.027, -3.511, -12.598], [-0.527, -2.068, -12.594], [-3.047, -9.277, -12.577], [-3.049, -0.642, -12.574], [-2.149, -4.964, -11.279], [-4.714, -6.396, -11.274], [-4.719, -3.519, -11.255], [-2.171, -7.815, -11.257], [-2.19, -2.098, -11.224], [-4.728, -9.284, -11.201], [-4.737, -0.633, -11.195], [-3.838, -4.97, -10.018], [-3.872, -7.802, -9.983], [-3.91, -2.115, -9.942], [-6.446, -9.272, -9.891], [-1.359, -3.53, -9.876], [-1.433, -0.648, -9.858], [-6.364, -6.397, -9.855], [-2.365, -4.992, -8.463], [-2.36, -7.68, -8.455], [-2.359, -2.321, -8.44], [-4.96, -0.187, -8.375], [-5.031, -5.062, -8.354], [-5.052, -9.88, -8.332], [-5.008, -7.463, -8.324], [-5.0, -2.664, -8.314], [-2.059, -5.019, -7.084], [-2.058, -7.579, -7.077], [-2.053, -2.465, -7.071], [-5.448, -5.038, -7.052], [-4.6, -0.056, -7.05], [-5.452, -7.54, -7.038], [-5.45, -10.061, -7.038], [-5.427, -2.53, -7.033], [-2.448, -6.292, -6.291], [-2.442, -3.761, -6.275], [-2.438, -8.826, -6.266], [-2.489, -1.249, -6.238], [-5.124, -6.291, -6.222], [-5.119, -3.784, -6.213], [-5.118, -8.806, -6.225], [-5.009, -1.274, -6.222], [-3.778, -6.305, -5.428], [-3.774, -3.788, -5.415], [-3.774, -8.806, -5.425], [-1.24, -1.184, -5.33], [-3.758, -1.327, -5.33], [-6.306, -6.292, -5.271], [-1.264, -3.767, -5.265], [-6.298, -8.813, -5.266], [-3.769, -5.048, -4.5], [-3.772, -7.558, -4.499], [-3.772, -10.042, -4.46], [-3.768, -2.54, -4.461], [-3.774, -0.016, -4.433], [-1.261, -2.491, -4.434], [-1.271, -5.032, -4.413], [-6.303, -7.554, -4.407], [-5.036, -10.071, -3.561], [-5.036, -7.553, -3.561], [-5.036, -5.036, -3.561], [-2.518, -10.071, -3.561], [-2.518, -7.553, -3.561], [-2.518, -5.036, -3.561], [-2.518, -2.518, -3.561], [-5.036, -2.518, -3.561], [-5.036, -8.812, -2.67], [-5.036, -6.294, -2.67], [-5.036, -3.777, -2.67], [-2.518, -8.812, -2.67], [-2.518, -6.294, -2.67], [-2.518, -3.777, -2.67], [-2.518, -1.259, -2.67], [-5.036, -1.259, -2.67], [-1.259, -1.259, -1.78], [-3.777, -8.812, -1.78], [-3.777, -6.294, -1.78], [-3.777, -1.259, -1.78], [-6.294, -8.812, -1.78], [-6.294, -6.294, -1.78], [-1.259, -3.777, -1.78], [-3.777, -3.777, -1.78], [-3.777, -10.071, -0.89], [-3.777, -7.553, -0.89], [-3.777, -5.036, -0.89], [-3.777, 0.0, -0.89], [-6.294, -7.553, -0.89], [-6.294, -5.036, -0.89], [-1.259, -2.518, -0.89], [-3.777, -2.518, -0.89], [-5.036, -2.518, 0.0], [-2.518, -10.071, 0.0], [-2.518, -7.553, 0.0], [-2.518, -2.518, 0.0], [-5.036, -10.071, 0.0], [-5.036, -7.553, 0.0], [-5.036, -5.036, 0.0], [-2.518, -5.036, 0.0], [-5.036, -1.259, 0.89], [-2.518, -8.812, 0.89], [-2.518, -6.294, 0.89], [-2.518, -1.259, 0.89], [-5.036, -8.812, 0.89], [-5.036, -6.294, 0.89], [-5.036, -3.777, 0.89], [-2.518, -3.777, 0.89], [-3.777, -3.777, 1.78], [-3.777, -1.259, 1.78], [-6.294, -8.812, 1.78], [-1.259, -3.777, 1.78], [-1.259, -1.259, 1.78], [-3.777, -8.812, 1.78], [-3.777, -6.294, 1.78], [-6.294, -6.294, 1.78], [-3.777, -2.518, 2.67], [-6.294, -10.071, 2.67], [-6.294, -7.553, 2.67], [-1.259, -2.518, 2.67], [-3.777, -10.071, 2.67], [-3.777, -7.553, 2.67], [-3.777, -5.036, 2.67], [-1.259, -5.036, 2.67], [-2.518, -5.036, 3.561], [-2.518, -2.518, 3.561], [-5.036, -10.071, 3.561], [-5.036, -5.036, 3.561], [-5.036, -2.518, 3.561], [-2.518, -10.071, 3.561], [-2.518, -7.553, 3.561], [-5.036, -7.553, 3.561], [-5.039, -3.777, 4.454], [-5.036, -8.811, 4.447], [-2.522, -6.295, 4.446], [-2.517, -3.772, 4.453], [-5.039, -1.261, 4.451], [-2.51, -1.262, 4.448], [-5.039, -6.295, 4.453], [-2.526, -8.812, 4.448], [-6.299, -8.811, 5.292], [-3.77, -1.265, 5.293], [-3.772, -3.795, 5.328], [-6.306, -6.275, 5.322], [-3.775, -6.328, 5.352], [-1.263, -3.745, 5.357], [-1.26, -1.253, 5.383], [-3.783, -8.819, 5.375], [-3.77, -0.005, 6.148], [-6.308, -7.542, 6.155], [-3.766, -2.525, 6.167], [-3.779, -5.108, 6.225], [-1.267, -4.966, 6.227], [-3.786, -7.568, 6.307], [-3.775, -10.07, 6.309], [-1.259, -2.502, 6.318], [-4.95, -2.527, 7.115], [-5.129, -7.537, 7.111], [-4.951, -0.004, 7.118], [-5.111, -10.064, 7.127], [-5.043, -5.035, 7.112], [-2.452, -7.548, 7.142], [-2.526, -5.041, 7.152], [-2.588, -2.522, 7.172], [-5.46, -8.784, 7.912], [-4.61, -1.276, 7.923], [-7.106, -8.826, 7.93], [-4.633, -3.797, 7.946], [-2.966, -1.229, 7.955], [-5.458, -6.268, 7.948], [-2.961, -3.792, 7.975], [-2.102, -6.297, 7.973], [-5.009, -8.71, 9.201], [-5.047, -1.396, 9.211], [-2.462, -8.993, 9.246], [-5.008, -6.279, 9.246], [-5.027, -3.825, 9.256], [-2.519, -6.408, 9.323], [-2.647, -1.1, 9.324], [-2.652, -3.748, 9.352], [-3.596, -8.028, 10.701], [-3.666, -5.146, 10.712], [-3.65, -2.283, 10.767], [-6.096, -9.457, 10.792], [-1.115, -0.875, 10.838], [-1.174, -3.718, 10.921], [-6.165, -6.544, 10.939], [-2.804, -9.452, 12.07], [-5.299, -8.038, 12.102], [-2.852, -6.579, 12.131], [-2.823, -0.86, 12.126], [-5.329, -2.27, 12.15], [-2.865, -3.722, 12.168], [-5.316, -5.138, 12.174], [-7.008, -8.032, 13.458], [-4.477, -9.469, 13.462], [-4.489, -0.819, 13.482], [-1.988, -2.267, 13.494], [-1.999, -5.152, 13.496], [-4.488, -6.6, 13.501], [-4.503, -3.705, 13.52], [-6.154, -9.464, 15.764], [-3.636, -8.04, 15.768], [-6.172, -6.598, 15.772], [-3.649, -2.267, 15.781], [-1.127, -0.836, 15.771], [-3.652, -5.156, 15.786], [-1.145, -3.716, 15.784], [-4.499, -9.468, 18.067], [-7.017, -8.03, 18.068], [-4.5, -6.592, 18.068], [-1.982, -2.274, 18.07], [-4.5, -0.835, 18.068], [-1.982, -5.154, 18.071], [-4.5, -3.713, 18.07], [-2.826, -0.837, 19.39], [-2.827, -9.47, 19.39], [-5.344, -8.031, 19.39], [-2.826, -3.716, 19.391], [-5.344, -2.276, 19.39], [-2.826, -6.593, 19.39], [-5.343, -5.155, 19.391], [-6.19, -9.468, 20.71], [-3.672, -8.03, 20.712], [-6.19, -6.592, 20.713], [-3.672, -2.277, 20.71], [-1.154, -0.837, 20.711], [-3.672, -5.154, 20.713], [-1.154, -3.716, 20.713], [-4.525, -9.466, 23.003], [-7.045, -8.033, 23.013], [-4.535, -6.592, 23.017], [-2.0, -2.285, 22.999], [-4.509, -0.84, 22.998], [-2.015, -5.165, 23.015], [-4.519, -3.722, 23.007]]}, "structure_relaxed_in_r2scan": {"lattice_angstrom": [[-5.035, 0.0, 0.0], [-2.518, -10.071, 0.0], [-0.448, 4.116, 37.989]], "species": ["Ta", "Ta", "Ta", "Ta", "Ta", "Ta", "Ta", "C", "C", "C", "C", "C", "C", "C", "Ta", "Ta", "Ta", "Ta", "Ta", "Ta", "Ta", "O", "O", "O", "O", "O", "O", "O", "O", "C", "C", "C", "C", "C", "C", "C", "C", "C", "C", "C", "C", "C", "C", "C", "C", "C", "C", "C", "C", "C", "C", "C", "C", "C", "C", "C", "C", "C", "C", "C", "C", "C", "C", "C", "C", "C", "C", "C", "C", "C", "C", "C", "C", "C", "C", "C", "C", "C", "C", "C", "C", "C", "C", "C", "C", "C", "C", "C", "C", "C", "C", "C", "C", "C", "C", "C", "C", "C", "C", "C", "C", "C", "C", "C", "C", "C", "C", "C", "C", "C", "C", "C", "C", "C", "C", "C", "C", "C", "C", "C", "C", "C", "C", "C", "C", "C", "C", "C", "C", "C", "C", "C", "C", "C", "C", "C", "C", "C", "C", "C", "C", "C", "C", "C", "C", "C", "C", "C", "C", "C", "C", "C", "C", "C", "C", "C", "C", "C", "C", "C", "C", "C", "C", "C", "C", "C", "C", "C", "C", "C", "C", "C", "C", "O", "O", "O", "O", "O", "O", "O", "O", "Ta", "Ta", "Ta", "Ta", "Ta", "Ta", "Ta", "C", "C", "C", "C", "C", "C", "C", "Ta", "Ta", "Ta", "Ta", "Ta", "Ta", "Ta", "Al", "Al", "Al", "Al", "Al", "Al", "Al", "Ta", "Ta", "Ta", "Ta", "Ta", "Ta", "Ta", "C", "C", "C", "C", "C", "C", "C", "Ta", "Ta", "Ta", "Ta", "Ta", "Ta", "Ta", "Al", "Al", "Al", "Al", "Al", "Al", "Al"], "cartesian_positions_angstrom": [[-5.609, -4.909, -12.633], [-3.087, -6.347, -12.633], [-5.612, -7.788, -12.633], [-3.102, -3.47, -12.614], [-0.592, -2.033, -12.605], [-3.104, -9.226, -12.621], [-3.108, -0.593, -12.604], [-2.25, -4.918, -11.268], [-4.778, -6.351, -11.274], [-4.785, -3.465, -11.244], [-2.258, -7.779, -11.269], [-2.279, -2.047, -11.235], [-4.788, -9.238, -11.241], [-4.803, -0.582, -11.235], [-3.945, -4.915, -9.999], [-3.96, -7.793, -9.998], [-4.006, -2.008, -9.929], [-6.493, -9.22, -9.934], [-1.438, -3.475, -9.929], [-1.493, -0.628, -9.905], [-6.447, -6.363, -9.925], [-2.288, -4.97, -8.498], [-2.346, -7.682, -8.482], [-2.381, -2.293, -8.442], [-4.924, -0.243, -8.421], [-4.867, -5.09, -8.245], [-5.031, -9.841, -8.343], [-4.984, -7.437, -8.301], [-5.026, -2.732, -8.325], [-2.033, -5.023, -7.106], [-2.055, -7.583, -7.099], [-2.06, -2.462, -7.08], [-5.417, -5.045, -7.024], [-4.584, -0.066, -7.076], [-5.446, -7.533, -7.037], [-5.44, -10.044, -7.053], [-5.433, -2.547, -7.045], [-2.451, -6.298, -6.305], [-2.444, -3.769, -6.294], [-2.449, -8.83, -6.286], [-2.483, -1.244, -6.249], [-5.122, -6.294, -6.198], [-5.113, -3.785, -6.202], [-5.118, -8.803, -6.217], [-5.001, -1.278, -6.239], [-3.778, -6.296, -5.431], [-3.774, -3.787, -5.418], [-3.777, -8.804, -5.425], [-1.237, -1.19, -5.337], [-3.752, -1.33, -5.338], [-6.312, -6.296, -5.27], [-1.268, -3.771, -5.27], [-6.31, -8.82, -5.274], [-3.768, -5.045, -4.499], [-3.768, -7.548, -4.502], [-3.768, -10.043, -4.465], [-3.765, -2.545, -4.463], [-3.774, -0.021, -4.438], [-1.26, -2.498, -4.436], [-1.274, -5.035, -4.41], [-6.307, -7.557, -4.412], [-5.036, -10.071, -3.561], [-5.036, -7.553, -3.561], [-5.036, -5.036, -3.561], [-2.518, -10.071, -3.561], [-2.518, -7.553, -3.561], [-2.518, -5.036, -3.561], [-2.518, -2.518, -3.561], [-5.036, -2.518, -3.561], [-5.036, -8.812, -2.67], [-5.036, -6.294, -2.67], [-5.036, -3.777, -2.67], [-2.518, -8.812, -2.67], [-2.518, -6.294, -2.67], [-2.518, -3.777, -2.67], [-2.518, -1.259, -2.67], [-5.036, -1.259, -2.67], [-1.259, -1.259, -1.78], [-3.777, -8.812, -1.78], [-3.777, -6.294, -1.78], [-3.777, -1.259, -1.78], [-6.294, -8.812, -1.78], [-6.294, -6.294, -1.78], [-1.259, -3.777, -1.78], [-3.777, -3.777, -1.78], [-3.777, -10.071, -0.89], [-3.777, -7.553, -0.89], [-3.777, -5.036, -0.89], [-3.777, 0.0, -0.89], [-6.294, -7.553, -0.89], [-6.294, -5.036, -0.89], [-1.259, -2.518, -0.89], [-3.777, -2.518, -0.89], [-5.036, -2.518, 0.0], [-2.518, -10.071, 0.0], [-2.518, -7.553, 0.0], [-2.518, -2.518, 0.0], [-5.036, -10.071, 0.0], [-5.036, -7.553, 0.0], [-5.036, -5.036, 0.0], [-2.518, -5.036, 0.0], [-5.036, -1.259, 0.89], [-2.518, -8.812, 0.89], [-2.518, -6.294, 0.89], [-2.518, -1.259, 0.89], [-5.036, -8.812, 0.89], [-5.036, -6.294, 0.89], [-5.036, -3.777, 0.89], [-2.518, -3.777, 0.89], [-3.777, -3.777, 1.78], [-3.777, -1.259, 1.78], [-6.294, -8.812, 1.78], [-1.259, -3.777, 1.78], [-1.259, -1.259, 1.78], [-3.777, -8.812, 1.78], [-3.777, -6.294, 1.78], [-6.294, -6.294, 1.78], [-3.777, -2.518, 2.67], [-6.294, -10.071, 2.67], [-6.294, -7.553, 2.67], [-1.259, -2.518, 2.67], [-3.777, -10.071, 2.67], [-3.777, -7.553, 2.67], [-3.777, -5.036, 2.67], [-1.259, -5.036, 2.67], [-2.518, -5.036, 3.561], [-2.518, -2.518, 3.561], [-5.036, -10.071, 3.561], [-5.036, -5.036, 3.561], [-5.036, -2.518, 3.561], [-2.518, -10.071, 3.561], [-2.518, -7.553, 3.561], [-5.036, -7.553, 3.561], [-5.033, -3.776, 4.454], [-5.027, -8.811, 4.454], [-2.524, -6.297, 4.446], [-2.512, -3.776, 4.446], [-5.038, -1.26, 4.453], [-2.505, -1.258, 4.45], [-5.036, -6.295, 4.451], [-2.528, -8.812, 4.452], [-6.299, -8.808, 5.298], [-3.765, -1.264, 5.299], [-3.761, -3.801, 5.326], [-6.31, -6.272, 5.323], [-3.774, -6.322, 5.353], [-1.266, -3.752, 5.355], [-1.257, -1.253, 5.391], [-3.775, -8.815, 5.395], [-3.774, -0.002, 6.153], [-6.31, -7.543, 6.16], [-3.758, -2.527, 6.159], [-3.78, -5.109, 6.229], [-1.277, -4.97, 6.232], [-3.78, -7.557, 6.314], [-3.772, -10.07, 6.319], [-1.253, -2.508, 6.31], [-4.947, -2.523, 7.095], [-5.124, -7.533, 7.113], [-4.953, -0.011, 7.136], [-5.107, -10.056, 7.134], [-5.048, -5.035, 7.09], [-2.451, -7.56, 7.166], [-2.536, -5.038, 7.184], [-2.58, -2.517, 7.178], [-5.462, -8.771, 7.937], [-4.587, -1.294, 7.937], [-7.104, -8.848, 7.961], [-4.675, -3.795, 7.908], [-2.95, -1.222, 7.965], [-5.448, -6.258, 7.941], [-2.994, -3.779, 7.995], [-2.088, -6.304, 7.991], [-4.996, -8.657, 9.222], [-4.984, -1.468, 9.226], [-2.453, -9.045, 9.292], [-4.938, -6.232, 9.21], [-5.241, -3.835, 9.115], [-2.464, -6.417, 9.357], [-2.593, -1.077, 9.323], [-2.738, -3.726, 9.384], [-3.482, -7.971, 10.76], [-3.53, -5.133, 10.796], [-3.53, -2.235, 10.823], [-5.987, -9.444, 10.838], [-0.972, -0.784, 10.834], [-1.019, -3.679, 10.898], [-6.003, -6.548, 10.929], [-2.689, -9.418, 12.118], [-5.181, -8.007, 12.142], [-2.7, -6.554, 12.148], [-2.686, -0.819, 12.144], [-5.219, -2.233, 12.148], [-2.718, -3.688, 12.16], [-5.203, -5.11, 12.175], [-6.892, -8.006, 13.501], [-4.371, -9.441, 13.507], [-4.38, -0.803, 13.507], [-1.869, -2.246, 13.516], [-1.873, -5.123, 13.522], [-4.374, -6.563, 13.529], [-4.391, -3.679, 13.528], [-6.05, -9.436, 15.809], [-3.528, -8.003, 15.813], [-6.056, -6.563, 15.814], [-3.537, -2.237, 15.816], [-1.014, -0.806, 15.812], [-3.537, -5.118, 15.821], [-1.022, -3.682, 15.819], [-4.381, -9.443, 18.108], [-6.899, -8.004, 18.11], [-4.381, -6.566, 18.108], [-1.864, -2.248, 18.111], [-4.382, -0.809, 18.108], [-1.863, -5.127, 18.112], [-4.382, -3.687, 18.109], [-2.707, -0.8, 19.442], [-2.706, -9.432, 19.442], [-5.224, -7.994, 19.441], [-2.706, -3.678, 19.442], [-5.224, -2.239, 19.442], [-2.706, -6.556, 19.442], [-5.224, -5.117, 19.442], [-6.067, -9.422, 20.773], [-3.549, -7.984, 20.776], [-6.067, -6.546, 20.775], [-3.549, -2.229, 20.772], [-1.031, -0.79, 20.774], [-3.549, -5.108, 20.773], [-1.031, -3.67, 20.775], [-4.398, -9.424, 23.07], [-6.919, -7.988, 23.075], [-4.403, -6.552, 23.075], [-1.872, -2.235, 23.062], [-4.392, -0.793, 23.065], [-1.878, -5.117, 23.07], [-4.392, -3.675, 23.065]]}}, {"contact_face": "(0001)", "contact_strains_percent": [-1.8, -5.5], "area_angstrom2": 38.0, "formula": "C152Al15O12Ta39", "electron_barrier_eV": 2.93, "hole_barrier_eV": 2.37, "interface_energy_J_per_m2": -2.62, "k_mesh": [6, 4, 1], "largest_force_eV_per_angstrom": 0.228, "relaxation_settled": true, "thickest_mixed_layer_angstrom": 0.0, "contact_atoms": 74, "contact_atoms_over_3.6_angstrom_from_the_semiconductors": 65, "structure_from_the_learned_potential": {"lattice_angstrom": [[-5.035, 0.0, 0.0], [-2.518, -7.553, 0.0], [2.589, 1.297, 48.345]], "species": ["Ta", "Ta", "Ta", "Ta", "Ta", "C", "C", "C", "C", "C", "Ta", "Ta", "Ta", "Ta", "O", "O", "O", "O", "O", "O", "C", "C", "C", "C", "C", "C", "C", "C", "C", "C", "C", "C", "C", "C", "C", "C", "C", "C", "C", "C", "C", "C", "C", "C", "C", "C", "C", "C", "C", "C", "C", "C", "C", "C", "C", "C", "C", "C", "C", "C", "C", "C", "C", "C", "C", "C", "C", "C", "C", "C", "C", "C", "C", "C", "C", "C", "C", "C", "C", "C", "C", "C", "C", "C", "C", "C", "C", "C", "C", "C", "C", "C", "C", "C", "C", "C", "C", "C", "C", "C", "C", "C", "C", "C", "C", "C", "C", "C", "C", "C", "C", "C", "C", "C", "C", "C", "C", "C", "C", "C", "C", "C", "C", "C", "C", "C", "C", "C", "C", "C", "C", "C", "C", "C", "C", "C", "C", "C", "C", "C", "C", "C", "C", "C", "C", "C", "C", "C", "C", "C", "C", "C", "O", "O", "O", "O", "O", "O", "Ta", "Ta", "Ta", "Ta", "Ta", "C", "C", "C", "C", "C", "Ta", "Ta", "Ta", "Ta", "Ta", "Al", "Al", "Al", "Al", "Al", "Ta", "Ta", "Ta", "Ta", "Ta", "C", "C", "C", "C", "C", "Ta", "Ta", "Ta", "Ta", "Ta", "Al", "Al", "Al", "Al", "Al", "Ta", "Ta", "Ta", "Ta", "Ta", "C", "C", "C", "C", "C", "Ta", "Ta", "Ta", "Ta", "Ta", "Al", "Al", "Al", "Al", "Al"], "cartesian_positions_angstrom": [[-2.708, -3.852, -15.065], [-5.238, -5.328, -15.045], [-5.174, -2.288, -14.97], [-2.618, -0.778, -14.963], [-2.657, -6.858, -14.906], [-1.834, -2.299, -13.742], [-4.345, -3.849, -13.718], [-4.373, -0.795, -13.652], [-4.361, -6.837, -13.649], [-1.85, -5.333, -13.638], [-6.079, -3.793, -12.564], [-3.45, -2.245, -12.499], [-3.614, -5.352, -12.45], [-5.952, -6.971, -12.356], [-2.645, -0.922, -11.16], [-2.381, -3.205, -10.925], [-4.983, -4.453, -10.899], [-4.973, -2.266, -10.58], [-2.531, -7.524, -10.544], [-2.528, -5.318, -10.509], [-4.993, -3.686, -9.826], [-2.477, -3.91, -9.821], [-2.545, -0.711, -9.756], [-5.037, -1.166, -9.731], [-5.066, -6.71, -9.702], [-2.533, -6.396, -9.653], [-3.75, -3.772, -8.956], [-6.268, -3.795, -8.948], [-1.28, -1.194, -8.917], [-3.777, -1.176, -8.886], [-3.817, -6.366, -8.858], [-6.281, -6.358, -8.843], [-1.274, -2.506, -8.065], [-3.741, -2.494, -8.056], [-6.268, -5.054, -8.026], [-3.798, -5.052, -8.039], [-1.25, -0.019, -7.93], [-6.321, -7.558, -7.912], [-5.028, -2.51, -7.155], [-2.521, -5.04, -7.139], [-2.51, -2.515, -7.141], [-5.032, -5.034, -7.127], [-2.519, -0.006, -7.072], [-0.01, -0.007, -7.053], [-2.514, -3.778, -6.246], [-5.034, -3.773, -6.248], [-5.031, -6.291, -6.213], [-2.518, -6.289, -6.208], [-5.033, -1.271, -6.212], [-2.514, -1.266, -6.216], [-1.255, -3.774, -5.349], [-3.777, -3.773, -5.35], [-3.775, -6.286, -5.329], [-6.292, -6.289, -5.33], [-3.773, -1.274, -5.331], [-1.256, -1.275, -5.331], [-6.294, -5.034, -4.452], [-3.777, -5.034, -4.451], [-3.775, -2.521, -4.448], [-3.777, -0.005, -4.449], [-1.261, -2.523, -4.447], [-1.258, -0.003, -4.451], [-5.036, -5.036, -3.561], [-5.036, -2.518, -3.561], [-2.518, -5.036, -3.561], [-2.518, -2.518, -3.561], [-2.518, 0.0, -3.561], [0.0, 0.0, -3.561], [-5.036, -3.777, -2.67], [-5.036, -1.259, -2.67], [-2.518, -3.777, -2.67], [-2.518, -1.259, -2.67], [-5.036, -6.294, -2.67], [-2.518, -6.294, -2.67], [-3.777, -6.294, -1.78], [-3.777, -3.777, -1.78], [-6.294, -6.294, -1.78], [-6.294, -3.777, -1.78], [-1.259, -1.259, -1.78], [-3.777, -1.259, -1.78], [-3.777, -5.036, -0.89], [-3.777, -2.518, -0.89], [-6.294, -5.036, -0.89], [-1.259, -2.518, -0.89], [-1.259, 0.0, -0.89], [-3.777, 0.0, -0.89], [-2.518, -7.553, 0.0], [-2.518, -5.036, 0.0], [-5.036, -7.553, 0.0], [-5.036, -5.036, 0.0], [-5.036, -2.518, 0.0], [-2.518, -2.518, 0.0], [-2.518, -6.294, 0.89], [-2.518, -3.777, 0.89], [-5.036, -6.294, 0.89], [-5.036, -3.777, 0.89], [-5.036, -1.259, 0.89], [-2.518, -1.259, 0.89], [-3.777, -1.259, 1.78], [-6.294, -6.294, 1.78], [-1.259, -1.259, 1.78], [-3.777, -6.294, 1.78], [-3.777, -3.777, 1.78], [-1.259, -3.777, 1.78], [-6.294, -7.553, 2.67], [-6.294, -5.036, 2.67], [-3.777, -7.553, 2.67], [-3.777, -5.036, 2.67], [-3.777, -2.518, 2.67], [-1.259, -2.518, 2.67], [-2.518, -2.518, 3.561], [-5.036, -7.553, 3.561], [-5.036, -2.518, 3.561], [-2.518, -7.553, 3.561], [-2.518, -5.036, 3.561], [-5.036, -5.036, 3.561], [-2.512, -3.775, 4.448], [-5.039, -6.296, 4.446], [-2.519, -1.261, 4.452], [-2.525, -6.295, 4.448], [-5.032, -3.774, 4.45], [-5.04, -1.26, 4.448], [-3.782, -6.3, 5.334], [-1.261, -1.258, 5.333], [-3.771, -3.758, 5.341], [-1.256, -3.766, 5.34], [-3.782, -1.261, 5.336], [-6.299, -6.285, 5.332], [-3.783, -5.027, 6.197], [-3.782, -0.0, 6.203], [-1.263, -2.508, 6.224], [-1.264, -0.01, 6.236], [-6.305, -5.023, 6.233], [-3.778, -2.507, 6.262], [-4.988, -5.021, 7.102], [-2.581, -5.024, 7.108], [-2.58, 0.008, 7.117], [-4.987, 0.01, 7.112], [-2.455, -2.52, 7.145], [-5.102, -2.515, 7.136], [-2.523, -6.28, 7.992], [-5.036, -6.278, 7.994], [-5.053, -3.779, 8.038], [-5.039, -1.244, 8.036], [-2.517, -1.249, 8.046], [-2.524, -3.785, 8.053], [-3.785, -6.661, 8.812], [-6.306, -5.919, 8.817], [-3.777, -1.668, 8.85], [-3.785, -3.372, 8.856], [-6.297, -4.229, 8.87], [-1.258, -0.8, 8.864], [-3.771, -6.125, 10.077], [-6.284, -6.464, 10.08], [-3.81, -1.334, 10.179], [-3.814, -3.703, 10.185], [-1.194, -1.102, 10.241], [-6.231, -3.929, 10.246], [-5.126, -2.516, 11.585], [-5.206, -5.568, 11.62], [-2.686, -7.015, 11.621], [-2.612, -1.035, 11.81], [-2.612, -3.997, 11.812], [-5.98, -7.04, 12.957], [-3.464, -5.544, 12.956], [-0.88, -1.004, 13.0], [-5.915, -4.025, 13.002], [-3.467, -2.515, 13.024], [-6.783, -5.543, 14.31], [-4.265, -7.04, 14.31], [-1.723, -2.514, 14.326], [-4.266, -0.997, 14.356], [-4.265, -4.034, 14.357], [-5.944, -4.038, 16.676], [-3.413, -2.522, 16.682], [-0.908, -1.005, 16.676], [-5.937, -7.043, 16.676], [-3.418, -5.554, 16.676], [-2.593, -4.036, 18.994], [-5.11, -2.524, 18.993], [-2.593, -1.013, 18.994], [-2.592, -7.057, 18.994], [-5.11, -5.546, 18.993], [-6.802, -5.546, 20.29], [-4.284, -4.035, 20.29], [-1.766, -2.524, 20.289], [-4.284, -1.014, 20.29], [-4.284, -7.056, 20.29], [-5.976, -4.032, 21.598], [-3.458, -2.522, 21.598], [-0.941, -1.011, 21.598], [-5.976, -7.054, 21.598], [-3.459, -5.543, 21.598], [-2.65, -4.038, 23.883], [-5.168, -2.528, 23.883], [-2.65, -1.018, 23.883], [-2.65, -7.061, 23.883], [-5.168, -5.55, 23.883], [-5.981, -4.036, 26.168], [-3.463, -2.525, 26.168], [-0.945, -1.015, 26.167], [-5.981, -7.058, 26.166], [-3.464, -5.546, 26.166], [-6.803, -5.547, 27.469], [-4.285, -4.036, 27.471], [-1.767, -2.528, 27.472], [-4.285, -1.017, 27.472], [-4.284, -7.059, 27.469], [-2.592, -4.039, 28.778], [-5.11, -2.527, 28.781], [-2.589, -1.016, 28.775], [-2.59, -7.057, 28.772], [-5.108, -5.547, 28.773], [-5.919, -4.08, 31.06], [-3.387, -2.514, 31.052], [-0.871, -0.996, 31.063], [-5.91, -7.046, 31.061], [-3.414, -5.567, 31.067]]}, "structure_relaxed_in_r2scan": {"lattice_angstrom": [[-5.035, 0.0, 0.0], [-2.518, -7.553, 0.0], [2.632, 1.443, 48.304]], "species": ["Ta", "Ta", "Ta", "Ta", "Ta", "C", "C", "C", "C", "C", "Ta", "Ta", "Ta", "Ta", "O", "O", "O", "O", "O", "O", "C", "C", "C", "C", "C", "C", "C", "C", "C", "C", "C", "C", "C", "C", "C", "C", "C", "C", "C", "C", "C", "C", "C", "C", "C", "C", "C", "C", "C", "C", "C", "C", "C", "C", "C", "C", "C", "C", "C", "C", "C", "C", "C", "C", "C", "C", "C", "C", "C", "C", "C", "C", "C", "C", "C", "C", "C", "C", "C", "C", "C", "C", "C", "C", "C", "C", "C", "C", "C", "C", "C", "C", "C", "C", "C", "C", "C", "C", "C", "C", "C", "C", "C", "C", "C", "C", "C", "C", "C", "C", "C", "C", "C", "C", "C", "C", "C", "C", "C", "C", "C", "C", "C", "C", "C", "C", "C", "C", "C", "C", "C", "C", "C", "C", "C", "C", "C", "C", "C", "C", "C", "C", "C", "C", "C", "C", "C", "C", "C", "C", "C", "C", "O", "O", "O", "O", "O", "O", "Ta", "Ta", "Ta", "Ta", "Ta", "C", "C", "C", "C", "C", "Ta", "Ta", "Ta", "Ta", "Ta", "Al", "Al", "Al", "Al", "Al", "Ta", "Ta", "Ta", "Ta", "Ta", "C", "C", "C", "C", "C", "Ta", "Ta", "Ta", "Ta", "Ta", "Al", "Al", "Al", "Al", "Al", "Ta", "Ta", "Ta", "Ta", "Ta", "C", "C", "C", "C", "C", "Ta", "Ta", "Ta", "Ta", "Ta", "Al", "Al", "Al", "Al", "Al"], "cartesian_positions_angstrom": [[-2.789, -3.976, -15.026], [-5.315, -5.46, -15.018], [-5.272, -2.407, -14.937], [-2.717, -0.908, -14.929], [-2.751, -7.0, -14.891], [-1.912, -2.441, -13.705], [-4.45, -3.948, -13.717], [-4.443, -0.915, -13.582], [-4.461, -6.987, -13.589], [-1.955, -5.462, -13.629], [-6.162, -3.961, -12.497], [-3.503, -2.418, -12.48], [-3.733, -5.452, -12.462], [-6.076, -7.021, -12.291], [-2.681, -1.059, -11.144], [-2.5, -3.405, -10.98], [-4.959, -4.489, -10.862], [-5.015, -2.368, -10.525], [-2.541, -7.736, -10.523], [-2.345, -5.74, -10.948], [-4.994, -3.655, -9.814], [-2.497, -3.674, -9.705], [-2.556, -0.791, -9.754], [-5.048, -1.252, -9.678], [-5.064, -6.763, -9.774], [-2.509, -6.461, -9.808], [-3.754, -3.732, -8.929], [-6.28, -3.76, -8.941], [-1.287, -1.232, -8.883], [-3.777, -1.215, -8.857], [-3.801, -6.352, -8.967], [-6.285, -6.372, -8.923], [-1.27, -2.504, -8.006], [-3.761, -2.492, -7.998], [-6.274, -5.058, -8.069], [-3.787, -5.048, -8.08], [-1.242, 0.002, -7.974], [-6.323, -7.553, -7.946], [-5.034, -2.504, -7.118], [-2.517, -5.054, -7.17], [-2.516, -2.522, -7.111], [-5.03, -5.049, -7.159], [-2.518, 0.006, -7.098], [-0.007, 0.0, -7.078], [-2.514, -3.793, -6.25], [-5.034, -3.784, -6.252], [-5.033, -6.289, -6.229], [-2.519, -6.289, -6.226], [-5.038, -1.261, -6.209], [-2.514, -1.258, -6.219], [-1.256, -3.785, -5.352], [-3.775, -3.784, -5.355], [-3.777, -6.286, -5.338], [-6.293, -6.289, -5.338], [-3.774, -1.265, -5.333], [-1.259, -1.264, -5.33], [-6.294, -5.036, -4.452], [-3.778, -5.034, -4.452], [-3.776, -2.524, -4.452], [-3.776, -0.002, -4.45], [-1.26, -2.522, -4.451], [-1.259, -0.0, -4.449], [-5.036, -5.036, -3.561], [-5.036, -2.518, -3.561], [-2.518, -5.036, -3.561], [-2.518, -2.518, -3.561], [-2.518, 0.0, -3.561], [0.0, 0.0, -3.561], [-5.036, -3.777, -2.67], [-5.036, -1.259, -2.67], [-2.518, -3.777, -2.67], [-2.518, -1.259, -2.67], [-5.036, -6.294, -2.67], [-2.518, -6.294, -2.67], [-3.777, -6.294, -1.78], [-3.777, -3.777, -1.78], [-6.294, -6.294, -1.78], [-6.294, -3.777, -1.78], [-1.259, -1.259, -1.78], [-3.777, -1.259, -1.78], [-3.777, -5.036, -0.89], [-3.777, -2.518, -0.89], [-6.294, -5.036, -0.89], [-1.259, -2.518, -0.89], [-1.259, 0.0, -0.89], [-3.777, 0.0, -0.89], [-2.518, -7.553, 0.0], [-2.518, -5.036, 0.0], [-5.036, -7.553, 0.0], [-5.036, -5.036, 0.0], [-5.036, -2.518, 0.0], [-2.518, -2.518, 0.0], [-2.518, -6.294, 0.89], [-2.518, -3.777, 0.89], [-5.036, -6.294, 0.89], [-5.036, -3.777, 0.89], [-5.036, -1.259, 0.89], [-2.518, -1.259, 0.89], [-3.777, -1.259, 1.78], [-6.294, -6.294, 1.78], [-1.259, -1.259, 1.78], [-3.777, -6.294, 1.78], [-3.777, -3.777, 1.78], [-1.259, -3.777, 1.78], [-6.294, -7.553, 2.67], [-6.294, -5.036, 2.67], [-3.777, -7.553, 2.67], [-3.777, -5.036, 2.67], [-3.777, -2.518, 2.67], [-1.259, -2.518, 2.67], [-2.518, -2.518, 3.561], [-5.036, -7.553, 3.561], [-5.036, -2.518, 3.561], [-2.518, -7.553, 3.561], [-2.518, -5.036, 3.561], [-5.036, -5.036, 3.561], [-2.52, -3.775, 4.451], [-5.034, -6.294, 4.45], [-2.52, -1.261, 4.45], [-2.516, -6.295, 4.45], [-5.036, -3.775, 4.452], [-5.036, -1.261, 4.45], [-3.775, -6.301, 5.34], [-1.261, -1.256, 5.337], [-3.777, -3.764, 5.345], [-1.261, -3.775, 5.338], [-3.777, -1.264, 5.342], [-6.292, -6.292, 5.34], [-3.774, -5.03, 6.206], [-3.774, -0.006, 6.212], [-1.258, -2.515, 6.217], [-1.256, -0.006, 6.244], [-6.291, -5.03, 6.238], [-3.776, -2.513, 6.263], [-4.981, -5.033, 7.111], [-2.567, -5.032, 7.113], [-2.567, 0.0, 7.118], [-4.982, 0.002, 7.116], [-2.449, -2.519, 7.138], [-5.1, -2.517, 7.134], [-2.526, -6.291, 8.002], [-5.04, -6.29, 8.003], [-5.036, -3.785, 8.038], [-5.033, -1.249, 8.039], [-2.507, -1.252, 8.048], [-2.506, -3.785, 8.05], [-3.788, -6.659, 8.831], [-6.307, -5.933, 8.83], [-3.768, -1.673, 8.841], [-3.771, -3.365, 8.839], [-6.282, -4.23, 8.88], [-1.247, -0.81, 8.879], [-3.78, -6.131, 10.098], [-6.299, -6.462, 10.096], [-3.808, -1.348, 10.154], [-3.814, -3.693, 10.152], [-1.188, -1.108, 10.254], [-6.229, -3.93, 10.254], [-5.222, -2.53, 11.636], [-5.277, -5.564, 11.665], [-2.757, -7.045, 11.661], [-2.696, -1.024, 11.809], [-2.701, -4.024, 11.805], [-6.05, -7.048, 12.977], [-3.53, -5.548, 12.969], [-0.98, -1.016, 13.008], [-6.016, -4.03, 13.005], [-3.542, -2.519, 13.01], [-6.852, -5.545, 14.304], [-4.333, -7.041, 14.303], [-1.798, -2.521, 14.313], [-4.336, -0.996, 14.353], [-4.333, -4.036, 14.353], [-6.0, -4.009, 16.71], [-3.496, -2.506, 16.716], [-0.964, -0.999, 16.71], [-5.999, -7.034, 16.711], [-3.486, -5.531, 16.71], [-2.661, -4.013, 19.028], [-5.176, -2.504, 19.031], [-2.66, -0.996, 19.029], [-2.66, -7.034, 19.027], [-5.179, -5.526, 19.029], [-6.882, -5.525, 20.326], [-4.363, -4.016, 20.328], [-1.847, -2.505, 20.328], [-4.362, -0.993, 20.325], [-4.364, -7.036, 20.326], [-6.065, -4.015, 21.628], [-3.548, -2.504, 21.629], [-1.028, -0.993, 21.626], [-6.065, -7.035, 21.628], [-3.546, -5.525, 21.629], [-2.737, -4.016, 23.906], [-5.256, -2.506, 23.906], [-2.736, -0.995, 23.906], [-2.738, -7.039, 23.906], [-5.256, -5.524, 23.906], [-6.057, -4.012, 26.177], [-3.539, -2.503, 26.177], [-1.021, -0.994, 26.175], [-6.057, -7.036, 26.174], [-3.539, -5.523, 26.174], [-6.874, -5.528, 27.48], [-4.356, -4.017, 27.484], [-1.838, -2.507, 27.484], [-4.356, -0.997, 27.481], [-4.354, -7.039, 27.478], [-2.656, -4.019, 28.791], [-5.173, -2.509, 28.795], [-2.654, -0.999, 28.785], [-2.654, -7.041, 28.785], [-5.17, -5.531, 28.783], [-5.97, -4.059, 31.054], [-3.441, -2.482, 31.048], [-0.937, -0.974, 31.058], [-5.971, -7.024, 31.055], [-3.471, -5.552, 31.058]]}}], "notes_on_the_results": {"notes": ["the search could add or remove atoms at the chemical potentials given, as if from a reservoir, and the interface energy includes what that gained; had the two crystals been their only source, with pure elements left over, the same cells would give −2.02 J/m², or less if those elements reacted in turn"]}, "run_times": ["structure search with the learned potential PET-MAD, 2 runs (218 to 237 atoms): 1,690 to 1,961 s each on 16 vCPUs (AMD EPYC).", "r²SCAN relaxation in our DFT code, 2 runs (218 to 237 atoms): 829 to 1,214 s each on 16 vCPUs (AMD EPYC).", "r²SCAN single point in our DFT code, 2 runs (218 to 237 atoms): 769 to 3,286 s each on 16 vCPUs (AMD EPYC, Intel Xeon)."]}